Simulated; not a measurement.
{"formula": "Y5Ir19P12", "space_group": "P-62m", "property": "electric field gradients and quadrupole couplings", "method": {"name": "r²SCAN", "program": "dft", "known_error": "These runs use's own PAW data, which differ from the ground state's."}, "notes": ["The gradients are for atoms at rest. Vzz is the tensor's principal value of largest size. A coupling is the size of eQVzz/h, for the isotope's tabulated quadrupole moment Q (Stone, IAEA, INDC(NDS)-0833, 2021). A site's number counts its element's sites in the structure's order.", "Spin–orbit coupling is left out, which can move the gradients at and beside Ir. In our tests it moved some heavy elements' by next to nothing, and Bi's in Bi₂Se₃ by over half."], "caution": "Some of these results are doubtful; see the notes after them.", "values": {"sites": {"Y1": {"Vzz_1e21_V_per_m2": 0.95, "asymmetry": 0.0}, "Y2": {"Vzz_1e21_V_per_m2": -1.6, "asymmetry": 0.82}, "Ir1": {"Vzz_1e21_V_per_m2": 28.9, "asymmetry": 0.0, "Vzz_axis": "along c", "isotope": "191Ir", "quadrupole_coupling_size_MHz": 571, "highest_NQR_line_MHz": 286}, "Ir2": {"Vzz_1e21_V_per_m2": -9.09, "asymmetry": 0.7, "Vzz_axis": "at right angles to c (towards a neighbouring P)", "isotope": "191Ir", "quadrupole_coupling_size_MHz": 179, "highest_NQR_line_MHz": 96.7}, "Ir3": {"Vzz_1e21_V_per_m2": -6.79, "asymmetry": 0.45, "Vzz_axis": "at right angles to c", "isotope": "191Ir", "quadrupole_coupling_size_MHz": 134, "highest_NQR_line_MHz": 69.2}, "Ir4": {"Vzz_1e21_V_per_m2": -10.4, "asymmetry": 0.24, "Vzz_axis": "at right angles to c", "isotope": "191Ir", "quadrupole_coupling_size_MHz": 205, "highest_NQR_line_MHz": 103}, "Ir5": {"Vzz_1e21_V_per_m2": 7.42, "asymmetry": 0.23, "Vzz_axis": "along c", "isotope": "191Ir", "quadrupole_coupling_size_MHz": 146, "highest_NQR_line_MHz": 73.8}, "P1": {"Vzz_1e21_V_per_m2": -3.48, "asymmetry": 0.85}, "P2": {"Vzz_1e21_V_per_m2": -4.32, "asymmetry": 0.19}, "P3": {"Vzz_1e21_V_per_m2": 3.24, "asymmetry": 0.99}}}, "structure": {"cell": {"a": 12.623, "c": 3.965}, "sites": [["Y", "2c", "1/3", "2/3", 0], ["Y", "3g", 0.1828, 0, 0.5], ["Ir", "1a", 0, 0, 0], ["Ir", "3f", 0.5346, 0, 0], ["Ir", "3g", 0.7138, 0, 0.5], ["Ir", "6j", 0.1808, 0.8054, 0], ["Ir", "6k", 0.1332, 0.4938, 0.5], ["P", "3f", 0.3559, 0, 0], ["P", "3f", 0.8216, 0, 0], ["P", "6k", 0.1709, 0.6882, 0.5]], "relaxed_in": "r²SCAN", "starting_structure": "a guess, made by putting other elements into another crystal's structure, and relaxing or resizing it with learned potentials"}, "ground_state": {"method": "r²SCAN", "program": "dft", "energy_above_hull_meV_per_atom": 18, "magnetic_order": "none"}, "notes_on_the_results": {"notes": ["By Löwdin's projections in the DFT code, Ir1's d orbitals hold 8.12 electrons, and dxy + dx²−y² − (dxz + dyz)/2 − dz² is −0.22, with z along the axis of Vzz; Ir2's d orbitals hold 8.10 electrons, and dxy + dx²−y² − (dxz + dyz)/2 − dz² is +0.06, with z along the axis of Vzz; Ir4's d orbitals hold 8.08 electrons, and dxy + dx²−y² − (dxz + dyz)/2 − dz² is −0.11, with z along the axis of Vzz. These counts move charge from anions to cations, so they compare only between sites with like neighbours, and to about 0.03 electron. A positive imbalance makes Vzz more positive, but uneven p orbitals, which aren't counted, often outweigh it.", "The gradient at Ir1, Ir2, Ir3, Ir4 and Ir5 is less sure than the known error says.", "At Y1, Y2, P1, P2 and P3, a coarser mesh of k-points may change the gradient by up to a quarter, or by 0.04 × 10²¹ V/m² where it is small.", "Where the asymmetry is near 1, Vzz's sign and axis say little."]}, "run_times": {"this_property": ["r²SCAN single point with electric field gradients (36 atoms, 208 k-points): 3.4 min on 4 vCPUs (Intel Xeon).", "r²SCAN single point with electric field gradients on a coarser k-mesh as a check (36 atoms, 176 k-points): 3.9 min on 4 vCPUs (Intel Xeon).", "r²SCAN single point (36 atoms, 208 k-points): 1.9 min on 16 vCPUs (Intel Xeon).", "Together these used 60 vCPU-minutes."]}}